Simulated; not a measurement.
{"formula": "Ba2MgSbAs", "space_group": "Cmc2_1", "property": "band gap under pressure", "method": {"name": "r²SCAN+rVV10, from cells of slightly less and more volume with the shape and atoms relaxed, at 0 K", "program": "dft", "known_error": "In our tests of r²SCAN on nine mostly stiff crystals without moments, the gap's dE/d ln V was on average 1.0 eV from the measured one and its dE/dP 7 meV per GPa, though a soft crystal's error per GPa can be many times that."}, "notes": ["The slopes leave out spin–orbit coupling, which can change them.", "The remaining notes are on the crystal's structure and ground state.", "Without spin–orbit coupling, a narrow gap in r²SCAN+rVV10 of a compound of Sb, Te, Hg or Tl can be too wide as well as too narrow.", "With spin–orbit coupling a gap in r²SCAN+rVV10 is usually too narrow, so it needn't be nearer the real one than the gap without."], "caution": "Some of these results are doubtful; see the notes after them.", "structure": {"cell": {"a": 4.781, "b": 18.314, "c": 7.948}, "sites": [["Ba", "4a", 0, 0.0312, 0], ["Ba", "4a", 0, 0.1958, 0.2936], ["Mg", "4a", 0, 0.4087, 0.1375], ["Sb", "4a", 0, 0.1695, 0.723], ["As", "4a", 0, 0.4449, 0.7957]], "relaxed_in": "r²SCAN+rVV10", "starting_structure": "a calculated one from the Open Quantum Materials Database"}, "values": {"gap_slope_with_pressure_meV_per_GPa": -49.8, "gap_slope_with_log_volume_eV": 1.63, "least_direct_gap_slope_with_log_volume_eV": 0.96, "hydrostatic_bulk_modulus_GPa": 32.7}, "ground_state": {"method": "r²SCAN+rVV10", "program": "dft", "energy_above_hull_meV_per_atom": 30, "band_gap_eV": 1.11, "band_gap_with_spin_orbit_eV": 1.01, "magnetic_order": "none"}, "notes_on_the_results": {"notes": ["With 2% less and more volume (steps of 0.02 in ln V), and the shape and atoms relaxed, the pressure changes by +0.67 and −0.63 GPa, which is a bulk modulus of 32.7 GPa. Each 1% of volume changes a by 0.18%, b by 0.21% and c by 0.60%.", "The r²SCAN+rVV10 gap changes by −34 meV when squeezed and by +32 meV when stretched, so dE/d ln V is 1.63 eV and dE/dP is −49.8 meV per GPa.", "The least direct gap changes by −20 meV when squeezed and by +18 meV when stretched, so its dE/d ln V is 0.96 eV and its dE/dP is −29.4 meV per GPa.", "A slope of under 1 eV in the volume is within the method's error, so even its sign is unsure."]}, "run_times": {"this_property": ["r²SCAN+rVV10 relaxation in a fixed cell, 8 runs (10 atoms, 144 k-points): from 11 s (1 step) to 31 s (5 steps) on 16 vCPUs (AMD EPYC), summing to 2.7 min.", "r²SCAN+rVV10 single point with band energies, 3 runs (10 atoms, 36 k-points): from 19 s (bands at 18 k-points) to 22 s (bands at 31 k-points) on 4 vCPUs (AMD EPYC), summing to 61 s.", "Together these used 47 vCPU-minutes."]}}